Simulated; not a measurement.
{"formula": "Li8CeS6", "space_group": "R-3", "property": "refractive index and optical absorption", "method": {"name": "r²SCAN by independent particles, moved to HSE06's gap, without excitons, local fields, phonons or spin–orbit coupling", "program": "dft", "known_error": "In our tests on 54 crystals with direct gaps over 1.2 eV, it missed the refractive index measured below the gap by 3% on average, while Abbe numbers were about a quarter too high, and absorption near the edge was often only half the measured."}, "notes": ["r²SCAN misplaces the f levels of Ce, so the transitions from or to them are unreliable.", "The onsets share the error of HSE06's gap. In our three tests on gaps that end in an empty f level, HSE06 without spin–orbit coupling lay 0 to 1.1 eV above the measured optical gap.", "Coordinates of k are in the reciprocal axes of the conventional cell.", "The remaining notes are on the crystal's structure and ground state.", "r²SCAN leaves the 4f electron of trivalent Ce at the Fermi level, which can make an insulator a metal. A partly filled 4f shell has several states in r²SCAN, and a calculation can end in one that is up to 0.1 eV per atom above the lowest.", "The gap in r²SCAN is typically 20 to 30% too narrow, by our tests."], "caution": "Some of these results are doubtful; see the notes after them.", "values": {"refractive_index_at_long_wavelengths": 2.17, "electronic_permittivity": 4.69, "refractive_index_at_589_nm": 2.32, "refractive_index_at_589_nm_by_polarisation": {"across c": 2.3, "along c": 2.35}, "birefringence_at_long_wavelengths": 0.033, "birefringence_at_589_nm": 0.045, "abbe_number": null, "onset_of_direct_absorption_at_1_per_μm_eV": 2.86, "onset_above_band_gap_eV": 0.28, "onset_of_direct_absorption_at_10_per_μm_eV": 2.97, "direct_absorption_at_589_nm_per_μm": 0, "efficiency_of_an_ideal_solar_cell_0.5_μm_thick_by_direct_absorption_percent": 6.5}, "structure": {"cell": {"a": 6.846, "c": 19.334}, "sites": [["Li", "6c", 0, 0, 0.3376], ["Li", "18f", 0.0079, 0.351, 0.8769], ["Ce", "3a", 0, 0, 0], ["S", "18f", 0.0052, 0.3268, 0.0817]], "relaxed_in": "r²SCAN", "starting_structure": "a calculated one from the Alexandria database"}, "ground_state": {"method": "r²SCAN", "program": "dft", "energy_above_hull_meV_per_atom": 9, "magnetic_order": "none"}, "notes_on_the_results": {"notes": ["Every transition is moved up by 1.17 eV, which makes the least direct gap 2.69 eV, as in HSE06. The band gap in HSE06 is 2.58 eV, and without phonons nothing is absorbed between the two.", "The transition across r²SCAN's least direct gap, at a point near k = (0.13, −0.12, 0.02), is forbidden or nearly so: its Kane energy 2|p|²/m is under 0.01 eV. No transition at that point up to 3.0 eV higher has a mean Kane energy of 1 eV.", "The polarisations' onsets lie close together: their spread, from where one reaches 1 per μm to where all do, is 0.05 eV.", "Up to 10 eV, the mean ε₂, smoothed by 0.1 eV, has peaks of 4.4 at 3.2 eV, 2.1 at 4.8 eV, 5.5 at 6.3 eV and 8.0 at 8.6 eV.", "The mean index rises by 0.1813 from 656 to 486 nm, for an Abbe number of 7.3, which doesn't count, since the crystal absorbs at or near those wavelengths.", "Sunlight (AM1.5G) offers 5.3 mA/cm² above the band gap of 2.58 eV, of which a film 500 nm thick on a mirror, with no reflection at its front, absorbs 3.1 by direct transitions. With only the radiative loss of a perfect absorber with that gap, a film's efficiency would be 6.5%.", "Spin–orbit coupling, which is left out, narrows the band gap by 0.09 eV, and may move the onsets by as much.", "The remaining notes are on the crystal's structure and ground state.", "Its Ce comes out tetravalent, with no moment, which is doubtful in a compound without N, O, F or Cl: in our tests Ce was trivalent in all 30 such compounds that had a gap and a measured structure, though most of their formulas ask for that. So the real crystal, if it exists, may have moments on Ce, and then a narrower gap or none, whatever the method's usual error."]}, "run_times": {"this_property": ["HSE06 single point with band energies (15 atoms, 50 k-points, bands at 6 k-points): 1.8 min on 16 vCPUs (AMD EPYC).", "r²SCAN single point with independent-particle optics (15 atoms, 4×4×4 k-mesh, 101 bands, k·p interpolation between the k-points): 22 s on 4 vCPUs (AMD EPYC).", "r²SCAN single point with independent-particle optics (15 atoms, 4×4×4 k-mesh, 1 k-point for the optics, 36 empty bands): 10 s on 4 vCPUs (AMD EPYC).", "Together these used 30 vCPU-minutes."]}}